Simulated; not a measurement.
{"formula": "MgMoN2", "space_group": "P6_3/mmc", "property": "surface energy and band edges", "of": {"face": "(1 0 -1 0)", "termination": "Mo (out of MoN2), with 2 N (out of MoN2) at 0.84 Å and 2 Mg at 1.68 Å beneath it as cut"}, "method": {"name": "r²SCAN on a slab, with HSE06 for the band edges that are marked so", "program": "dft", "known_error": "In our tests on ten faces, ionisation energies were on average 0.4 eV off in HSE06 and 0.8 in r²SCAN, and up to 1.1 and 1.7 too low (MgO), and seven faces' affinities 0.3 and 0.4 eV off on average, and up to 0.9 and 1.2; the surface energy is untested."}, "notes": ["The band edges are the crystal's own, and leave out the face's states in the gap.", "The cut isn't flat, but goes round some atoms.", "The cut breaks 13.1 Mg–N (2.15 Å), 13.1 Mo–Mo (2.91 Å) and 13.1 Mo–N (2.12 Å) bonds per nm², for the two new faces together.", "The slab is bare and stoichiometric. A learned potential (PET-OMat) chose its cut and starting positions, from which r²SCAN relaxed it, with its middle held. A reconstruction may have been missed."], "values": {"surface_energy_J_per_m2": 2.64, "ionisation_energy_eV": 3.02, "electron_affinity_eV": 2.18, "ionisation_energy_hse06_eV": 3.07, "electron_affinity_hse06_eV": 1.83, "empty_surface_states_below_conduction_bottom_eV": 1.05, "tensile_surface_stress_averaged_over_directions_N_per_m": 3.5, "outer_atoms_move_out_from_slab_middle_A": {"Mo": -0.15}}, "structure": {"cell": {"a": 2.909, "c": 10.527}, "sites": [["Mg", "2a", 0, 0, 0], ["Mo", "2c", "1/3", "2/3", 0.25], ["N", "4f", "1/3", "2/3", 0.6275]], "relaxed_in": "r²SCAN", "starting_structure": "a measured one from the Crystallography Open Database", "slab": {"atoms": 56, "thickness_A": 17.6, "surface_cell": {"a": 2.91, "b": 10.53, "gamma": 90.0}}}, "ground_state": {"method": "r²SCAN", "program": "dft", "energy_above_hull_meV_per_atom": 0, "magnetic_order": "none"}, "notes_on_the_results": {"notes": ["The whole of the slab's own gap lies at least 0.2 eV under the crystal's gap. In a thick crystal, charge would pass between the face and the inside and bend the bands, so the ionisation energy and the affinity may be too low by about as much.", "The remaining notes are on the crystal's structure and ground state.", "At its size, the gap in r²SCAN is typically 20 to 40% too narrow, by our tests, and can be under half the real one."]}, "run_times": {"this_property": ["The learned potential PET-OMat, screening and relaxations of candidate slabs, 3 runs (at most 128 atoms): from 41 s (1 face) to 4.4 min (14 faces) on 16 vCPUs, summing to 6.0 min.", "r²SCAN relaxation in a fixed cell, 11 runs (cell with vacuum): from 26 s (32 atoms, 40 k-points, 3 steps) to 57 min (128 atoms, 26 k-points, 5 steps) on 16 vCPUs, summing to 2.1 h.", "r²SCAN single point, 12 runs: from 8 s (16 atoms, 1,463 k-points) to 21 min (128 atoms, 57 k-points, cell with vacuum) on 16 vCPUs, summing to 50 min.", "r²SCAN single point, 8 runs: from 17 s (16 atoms, 28 k-points, cell with vacuum) to 3.0 min (8 atoms, 2,565 k-points) on 4 vCPUs (Intel Xeon), summing to 7.7 min.", "r²SCAN single point with band energies (56 atoms, 30 k-points, bands at 27 k-points, cell with vacuum): 49 s on 16 vCPUs (AMD EPYC).", "r²SCAN single point with band energies, 2 runs (8 atoms, bands at 1 k-point): 3 s (300 k-points) and 9 s (243 k-points) on 4 vCPUs (Intel Xeon).", "HSE06 single point with band energies (8 atoms, 243 k-points, bands at 1 k-point): 13 s on 16 vCPUs (AMD EPYC).", "HSE06 single point, 4 runs: from 12 s (8 atoms, 243 k-points) to 21 min (40 atoms, 14 k-points, cell with vacuum) on 16 vCPUs, summing to 35 min.", "HSE06 single point, unfinished (80 atoms, 7 k-points, cell with vacuum): 5.0 h on 16 vCPUs (Intel Xeon).", "Together these used 138 vCPU-hours.", "These runs were for 4 cuts of its faces together."]}}